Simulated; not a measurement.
{"formula": "Ca3Cu8Ag", "space_group": "R3m", "property": "relaxed structure and formation energy", "method": {"name": "r²SCAN", "program": "dft", "known_error": "On alloys and other crystals with few anions or none in our tests, it missed measured formation enthalpies by 0.05 eV per atom and volumes by 1.5% on average. Its competing phases and elements may have used any of our builds. Put on one zero, their energies agreed within 0.13 meV per atom in nine of ten, but about one magnetic run in fifty ended in another state."}, "notes": ["A learned potential took the relaxation's first steps, and DFT finished it. No distortion of lower symmetry was looked for, except any that an order of spins or orbitals brings, so the crystal may be unstable against one.", "The hull is built from a list of measured and predicted phases of these elements, in the same method. Most of those were relaxed by a learned potential and then loosely by DFT, which in a few left the potential's cell as it was.", "In our tests the cohesive energies of 22 transition metals missed by 0.4 eV per atom on average, and a compound carries its elements' errors in proportion.", "The states at the Fermi level are averaged over about 0.1 eV.", "A label such as Ca1 counts that element's sites, in the structure's order.", "The formation energy is relative to fcc Ca, fcc Cu and fcc Ag.", "Our list of phases has no other structure of this formula, so none was compared."], "values": {"formation_energy_eV_per_atom": -0.077, "energy_above_hull_meV_per_atom": 70, "cohesive_energy_eV_per_atom": 3.43, "band_gap_eV": 0.0, "states_at_fermi_level_per_eV_per_atom": 0.52, "unenhanced_sommerfeld_coefficient_mJ_per_K2_per_mol_of_atoms": 1.23, "density_g_per_cm3": 6.37, "volume_Å3_per_atom": 16.0, "magnetic_order": "none", "dimensions_of_bonding": 3, "is_polar": true, "nearest_neighbours_Å": {"Cu–Cu": 2.53, "Ca–Cu": 2.87, "Cu–Ag": 2.9}, "neighbours": {"Ca1": "12 Cu (3 at 2.87, 3 at 2.99 and 6 at 3.07 Å), 3 Ag at 3.07 Å and 1 Ca at 3.26 Å", "Ca2": "12 Cu (6 at 3.01, 3 at 3.02 and 3 at 3.06 Å) and 4 Ca (3 at 3.24 and 1 at 3.26 Å)", "Ca3": "12 Cu (6 at 2.92, 3 at 3.05 and 3 at 3.23 Å), 1 Ag at 3.04 Å and 3 Ca at 3.24 Å", "Cu1": "6 Cu (3 at 2.53 and 3 at 2.55 Å), 3 Ca at 2.99 Å and 3 Ag at 3.00 Å [icosahedron]", "Cu2": "6 Cu at 2.60 Å and 6 Ca (3 at 3.02 and 3 at 3.05 Å) [icosahedron]", "Cu3": "6 Cu at 2.55 to 2.60 Å, 1 Ag at 2.90 Å and 5 Ca (2 at 3.01, 2 at 3.07 and 1 at 3.23 Å) [icosahedron]", "Cu4": "6 Cu (3 at 2.53 and 3 at 2.60 Å), 4 Ca (1 at 2.87, 2 at 2.92 and 1 at 3.06 Å) and 2 Ag at 3.05 Å [icosahedron]", "Ag": "12 Cu (3 at 2.90, 3 at 3.00 and 6 at 3.05 Å) and 4 Ca (1 at 3.04 and 3 at 3.07 Å)"}, "lowest_mixture_of_other_formulas": [{"formula": "CaCu5", "space_group": "P6/mmm", "share_of_atoms": 0.8, "formation_energy_eV_per_atom": -0.115, "structure_is_from": "the Materials Project"}, {"formula": "Ca5Ag3", "space_group": "I4/mcm", "share_of_atoms": 0.133, "formation_energy_eV_per_atom": -0.257, "structure_is_from": "the Materials Project"}, {"formula": "CaAg", "space_group": "Cmcm", "share_of_atoms": 0.067, "formation_energy_eV_per_atom": -0.306, "structure_is_from": "the Materials Project"}], "energy_above_that_mixture_meV_per_atom": 70}, "structure": {"cell": {"a": 5.137, "c": 25.201}, "sites": [["Ca", "3a", 0, 0, 0], ["Ca", "3a", 0, 0, 0.1294], ["Ca", "3a", 0, 0, 0.5141], ["Cu", "3a", 0, 0, 0.318], ["Cu", "3a", 0, 0, 0.8184], ["Cu", "9b", 0.1674, 0.8326, 0.4003], ["Cu", "9b", 0.1689, 0.8311, 0.9028], ["Ag", "3a", 0, 0, 0.6347]], "relaxed_in": "r²SCAN", "before_relaxation": {"source": "a calculated one from the Alexandria database", "space_group": "R3m", "cell": {"a": 5.199, "c": 25.55}, "sites": [["Ca", "3a", 0, 0, 0], ["Ca", "3a", 0, 0, 0.1296], ["Ca", "3a", 0, 0, 0.5145], ["Cu", "3a", 0, 0, 0.3184], ["Cu", "3a", 0, 0, 0.8189], ["Cu", "9b", 0.1672, 0.8328, 0.4008], ["Cu", "9b", 0.1689, 0.8311, 0.9029], ["Ag", "3a", 0, 0, 0.6349]]}}, "notes_on_the_results": {"notes": ["No lower state came from starting with parallel spins."]}, "run_times": {"relaxation_and_ground_state": ["The learned potential PET-MAD, first guess at the structure, which DFT may not use (12 atoms): 14 s on 4 vCPUs (AMD EPYC).", "r²SCAN single point, 5 runs (12 atoms): from 21 s (196 k-points, light settings) to 44 s (500 k-points) on 4 vCPUs (Intel Xeon), summing to 2.5 min.", "r²SCAN relaxation (12 atoms, 242 k-points, 4 steps): 20 s on 16 vCPUs (Intel Xeon).", "r²SCAN single point with band energies (12 atoms, 256 k-points, bands at 150 k-points): 25 s on 16 vCPUs (Intel Xeon).", "Together these used 23 vCPU-minutes."]}}